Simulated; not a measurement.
{"formula": "YRh3O6", "space_group": "Cmmm", "property": "Bader charges", "method": {"name": "r²SCAN, with Bader's analysis of the density", "program": "our DFT code", "known_error": "In our tests on over 100 crystals, our DFT code's and VASP's mean charges of an element differed by 0.01 e in the median, and by about 0.3 e at most, in perchlorates, where our DFT code's match a calculation with all the electrons."}, "notes": ["Sites are numbered by element in the order of the structure's list, and are given only where an element's atoms differ by 0.05 e or more.", "A Bader charge is not an oxidation state: in a salt it's usually smaller, and in an alloy it also counts how the atoms share the space.", "Our own script averages the atoms' charges, and gives any maximum of the density on a bond between two like atoms of a non-metal or metalloid to those atoms.", "Electrons between the atoms, as in an electride, count as an atom's unless the density has a maximum there.", "The remaining notes are on the crystal's structure and ground state.", "Without a U, r²SCAN can turn an insulating oxide or halide with moments into a metal.", "r²SCAN can give a metal moments that are too large, or that the real one lacks, and can choose the wrong order."], "caution": "The crystal's structure or ground state is in some doubt; see the notes after the results.", "values": {"mean_charges_e": {"Y": 2.25, "Rh": 1.35, "O": -1.05}, "charges_of_unlike_sites_e": {"Rh1": 1.16, "Rh2": 1.45, "O1": -1.15, "O2": -1.0}, "mean_basin_volumes_Å3": {"Y": 11.9, "Rh": 13.3, "O": 10.7}}, "structure": {"cell": {"a": 7.114, "b": 10.032, "c": 3.256}, "sites": [["Y", "2a", 0, 0, 0], ["Rh", "2b", 0.5, 0, 0], ["Rh", "4f", 0.25, 0.25, 0.5], ["O", "4j", 0, 0.1547, 0.5], ["O", "8p", 0.2021, 0.3685, 0]], "relaxed_in": "r²SCAN", "starting_structure": "a calculated one from the Alexandria database"}, "ground_state": {"method": "r²SCAN", "program": "our DFT code", "energy_above_hull_meV_per_atom": 40, "magnetic_order": "antiferromagnetic"}, "notes_on_the_results": {"notes": ["The remaining notes are on the crystal's structure and ground state.", "A non-collinear magnetic order, of which none was calculated, is likely to be lower.", "In its magnetic order, a distortion shifts atoms by up to 0.03 Å, which is averaged out in the structure that is given.", "The ground state leaves out spin–orbit coupling, which is strong on Rh, and can change or remove the moments, and with them the order and any gap."]}, "run_times": {"this_property": ["Our DFT code, r²SCAN single point with Bader charges (40 atoms, 192 k-points, spin-polarised): 2.5 min on 16 vCPUs (Intel Xeon)."]}}